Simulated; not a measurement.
{"material": "amorphous SiO₂/largely crystalline HfO₂ with an oxide layer of 50% Ga and 50% Ta", "family": "dipole layers between amorphous silica and largely crystalline hafnia", "design": {"dopant": "Ta", "codopant": "Ga", "share": 50}, "added_cations_1e14_per_cm2": {"Ga": 3.63, "Ta": 3.63}, "method": "Learned potentials made this structure. NEP89 quenched the two films, and PET-MAD relaxed them, and then, with every mass set to 25 u, melted the middle of the stack at 5000 K, held it at 3200 K for 4.5 ps, cooled it to 1400 K in 9 ps and then to 100 K, and relaxed it. r²SCAN at 500 eV (PAW, Γ point, dipole correction) then relaxed it for up to 12 steps, towards 0.12 eV/Å. Atoms tagged 0 stayed where the potentials put them, and those tagged 2 moved as one body. The undoped stacks' and crystalline oxides' values were calculated beforehand in the DFT code, with the same PAW files. A threshold shift is the vacuum step of a blank, which is the same stack with a layer of HfO₂, less this stack's.", "check_against_measurements": "This method missed its check: for six elements, differences between mean shifts were 0.32 V off, where 0.25 was allowed and predicting no change gives 0.44. That supports a large change's direction, and not its size. The other quantities are unchecked. No measured shift was compared for Ga.", "limits": "There is no silicon channel, gate metal or fixed charge, and the layer was put at the interface by hand. The potentials have no explicit long-range electrostatics. PET-MAD's energies favour large dipoles more than r²SCAN's do, so it probably exaggerates differences between layers. The slab's free faces can set its gap. The melt's height is fixed by an assumed volume for each oxide, which the added thickness mostly repeats.", "note": "This is one small glass. Its step scatters from glass to glass by 0.6 to 1.2 V, depending on the layer, so only the mean of many is a prediction. A state's shares are as the DFT code divides it among the atoms, and another division would give other shares.", "zero_of_the_shifts": "The blank only adds HfO₂ to HfO₂, which should shift nothing, yet its vacuum step lies 0.26 ± 0.05 V from that of the stack with no layer, for an unknown cause. So the zero of these shifts is unsure by about that much, and those from the blank were mostly more negative than the measured ones.", "threshold_shift_of_all_cells_V": {"mean": 0.022, "standard_error": 0.058, "cells": 127, "mean_from_the_stack_with_no_layer": 0.29}, "r2SCAN": {"vacuum_step_hafnia_less_silica_eV": -1.748, "slab_gap_eV": 4.089, "highest_filled_state_shares": {"O": 0.94, "Si": 0.0, "Hf": 0.01, "Ga": 0.04, "Ta": 0.0}, "lowest_empty_state_shares": {"O": 0.39, "Si": 0.0, "Hf": 0.6, "Ga": 0.0, "Ta": 0.0}, "threshold_shift_V": 0.155, "largest_force_left_eV_per_angstrom": 0.481, "dopants": {"Ga": {"effective_coordination_number": 4.52, "oxygen_bond_angstrom": 1.898, "share_of_its_oxygens_on_Si": 0.0, "share_of_its_oxygens_on_Hf": 0.62}, "Ta": {"effective_coordination_number": 4.55, "oxygen_bond_angstrom": 1.919, "share_of_its_oxygens_on_Si": 0.11, "share_of_its_oxygens_on_Hf": 0.56}}, "Si_O_Si_bridges": 46, "oxygens_on_one_Si": 4, "O_O_bonds": 0}, "structure_from_the_learned_potentials": {"cell_angstrom": [10.5, 10.5, 29.0], "elements": "O O O Si O Si O Si O O O Si Si O Si O Si O O Si O O O Si Si O O O Si Si O Si O Si O Si O Si O Si O O Si O Si O O O O Si O O O O O O O O O O Si O Si O Si O O O O O Si O O O O O Hf O Hf Hf Hf Hf O O O O Hf O O Hf O O Hf O O Hf O O Hf O O O Hf O O O O Hf O Hf Hf O O O Hf O Hf O Hf O Hf O O Hf O O O O O O O O O O Hf Hf O Hf O Hf O O Hf O O O O Ga O O Ga O Ga O O Ta O Ta O O O O Ta O Ta O Ga O", "tags": "000101100101110000010110110111000110101010011011010010101100001101010001111121112211212122222212221121112121221222111212111222212112112122122112111111111111111111111111", "positions_angstrom": [[5.747, 2.725, 7.538], [1.735, 3.892, 5.569], [0.318, 4.396, 7.716], [6.336, 2.989, 9.04], [6.294, 5.914, 7.398], [4.626, 3.904, 11.442], [1.197, 3.774, 9.99], [0.259, 4.372, 6.088], [9.318, 0.576, 5.308], [5.435, 5.311, 11.774], [5.131, 6.697, 5.302], [0.458, 8.52, 11.756], [0.578, 5.017, 9.161], [0.857, 2.177, 12.111], [8.843, 1.992, 5.968], [10.344, 5.91, 5.685], [7.461, 5.685, 8.5], [9.013, 8.357, 5.948], [1.593, 8.544, 7.672], [6.476, 9.23, 11.212], [6.5, 4.325, 5.347], [5.55, 9.053, 9.879], [0.059, 10.032, 12.133], [5.953, 2.95, 5.949], [1.682, 7.892, 9.144], [6.593, 7.767, 11.936], [3.918, 0.04, 8.535], [9.802, 5.539, 10.048], [9.679, 5.765, 11.669], [4.275, 8.964, 8.912], [9.634, 3.344, 5.478], [9.035, 6.769, 6.15], [1.346, 0.962, 8.34], [1.381, 3.638, 11.592], [5.253, 2.727, 12.332], [6.416, 5.857, 5.769], [0.569, 8.481, 10.14], [2.049, 9.017, 6.189], [7.077, 1.771, 9.864], [10.226, 0.905, 8.371], [7.007, 6.414, 9.85], [4.352, 7.884, 7.641], [3.193, 3.701, 6.297], [1.585, 6.281, 9.036], [6.76, 6.227, 11.445], [0.735, 9.336, 5.332], [3.086, 8.331, 9.808], [3.003, 3.916, 11.774], [9.304, 1.963, 7.537], [8.259, 0.898, 10.583], [8.743, 6.346, 7.722], [9.842, 10.011, 7.644], [10.271, 0.971, 14.218], [4.4, 3.028, 5.384], [7.881, 9.825, 10.604], [3.531, 5.275, 6.778], [5.056, 3.537, 9.899], [2.669, 5.781, 14.084], [7.236, 1.981, 5.633], [2.794, 10.474, 6.297], [9.833, 9.723, 6.044], [7.792, 6.409, 5.194], [10.263, 1.053, 12.621], [8.689, 1.405, 12.11], [3.943, 6.858, 6.405], [9.7, 1.045, 9.868], [7.516, 4.09, 8.817], [9.912, 7.314, 12.11], [2.828, 7.73, 5.591], [3.059, 2.506, 7.42], [2.815, 0.906, 7.649], [6.082, 10.347, 12.312], [0.382, 10.124, 16.89], [4.33, 3.603, 14.935], [2.416, 0.25, 19.94], [5.537, 5.486, 19.961], [0.483, 5.538, 23.375], [3.95, 3.111, 18.245], [6.073, 1.471, 13.506], [0.554, 1.397, 19.731], [2.234, 8.202, 22.271], [7.482, 5.539, 23.375], [0.353, 4.764, 12.271], [0.143, 5.136, 18.469], [7.483, 6.791, 21.792], [5.759, 2.657, 20.136], [9.232, 8.202, 22.274], [7.08, 2.378, 17.914], [7.48, 4.067, 21.988], [5.729, 2.951, 22.277], [0.481, 9.317, 21.988], [9.23, 4.391, 23.803], [7.483, 0.286, 23.381], [7.48, 1.54, 21.8], [3.285, 0.315, 17.531], [0.482, 0.286, 23.382], [5.737, 9.639, 23.803], [2.232, 4.389, 23.805], [2.08, 3.935, 18.289], [2.137, 2.784, 20.149], [7.485, 9.32, 21.984], [9.348, 4.583, 15.925], [7.377, 6.53, 19.688], [6.667, 4.484, 16.663], [5.727, 1.583, 23.754], [5.757, 8.072, 20.149], [2.23, 6.831, 23.743], [0.687, 6.632, 19.707], [5.732, 6.834, 23.745], [3.981, 5.538, 23.373], [5.897, 4.086, 18.481], [3.978, 4.065, 21.985], [9.23, 9.638, 23.806], [9.234, 1.581, 23.754], [2.128, 9.379, 18.501], [3.853, 8.28, 18.183], [3.957, 9.943, 15.861], [2.229, 1.579, 23.756], [9.525, 8.964, 18.005], [5.729, 4.393, 23.799], [3.958, 1.493, 19.537], [6.062, 6.262, 14.961], [2.444, 5.494, 19.58], [2.23, 2.948, 22.28], [0.482, 6.79, 21.79], [3.982, 6.791, 21.79], [2.234, 9.636, 23.801], [5.524, 0.248, 19.334], [9.234, 6.832, 23.747], [9.253, 7.595, 19.875], [2.245, 7.998, 20.178], [0.482, 1.538, 21.798], [1.785, 4.955, 16.564], [0.989, 2.222, 17.905], [9.23, 2.951, 22.279], [4.049, 6.8, 19.587], [3.979, 1.54, 21.798], [5.735, 8.202, 22.271], [7.762, 4.797, 19.044], [3.984, 0.286, 23.381], [3.986, 9.318, 21.987], [7.867, 9.986, 18.616], [7.377, 1.354, 19.537], [0.482, 4.066, 21.988], [0.13, 9.983, 19.363], [7.089, 2.892, 14.639], [0.871, 7.739, 18.042], [8.022, 3.219, 16.332], [4.554, 5.792, 17.609], [2.224, 9.462, 15.007], [2.65, 4.192, 15.041], [1.8, 8.098, 12.58], [5.904, 4.393, 14.979], [5.724, 9.116, 16.588], [9.211, 2.169, 20.048], [10.367, 5.895, 16.629], [0.596, 7.037, 15.205], [2.164, 7.567, 14.375], [1.668, 2.601, 15.283], [3.898, 7.784, 15.418], [9.115, 7.25, 17.012], [4.79, 0.737, 14.706], [0.427, 1.362, 15.98], [9.268, 1.899, 16.47], [5.381, 7.085, 16.465], [8.108, 5.496, 12.058], [6.062, 9.17, 18.506], [6.701, 7.362, 17.952]]}, "structure_after_r2SCAN": {"cell_angstrom": [10.5, 10.5, 29.0], "elements": "O O O Si O Si O Si O O O Si Si O Si O Si O O Si O O O Si Si O O O Si Si O Si O Si O Si O Si O Si O O Si O Si O O O O Si O O O O O O O O O O Si O Si O Si O O O O O Si O O O O O Hf O Hf Hf Hf Hf O O O O Hf O O Hf O O Hf O O Hf O O Hf O O O Hf O O O O Hf O Hf Hf O O O Hf O Hf O Hf O Hf O O Hf O O O O O O O O O O Hf Hf O Hf O Hf O O Hf O O O O Ga O O Ga O Ga O O Ta O Ta O O O O Ta O Ta O Ga O", "tags": "000101100101110000010110110111000110101010011011010010101100001101010001111121112211212122222212221121112121221222111212111222212112112122122112111111111111111111111111", "positions_angstrom": [[5.747, 2.725, 7.538], [1.735, 3.892, 5.569], [0.318, 4.396, 7.716], [6.336, 2.989, 9.041], [6.294, 5.914, 7.398], [4.649, 3.915, 11.463], [1.257, 3.803, 9.981], [0.259, 4.372, 6.088], [9.318, 0.576, 5.308], [5.391, 5.369, 11.732], [5.131, 6.697, 5.302], [0.359, 8.491, 11.699], [0.581, 5.018, 9.159], [0.83, 2.163, 12.016], [8.843, 1.992, 5.968], [10.344, 5.91, 5.685], [7.461, 5.685, 8.5], [9.013, 8.357, 5.948], [1.593, 8.544, 7.672], [6.497, 9.241, 11.172], [6.5, 4.325, 5.347], [5.542, 9.043, 9.869], [0.02, 10.004, 12.176], [5.953, 2.95, 5.949], [1.65, 7.916, 9.151], [6.595, 7.789, 11.93], [3.918, 0.04, 8.535], [9.769, 5.478, 10.021], [9.634, 5.737, 11.634], [4.261, 8.962, 8.91], [9.634, 3.344, 5.478], [9.035, 6.769, 6.15], [1.346, 0.962, 8.34], [1.389, 3.637, 11.581], [5.384, 2.838, 12.4], [6.416, 5.857, 5.769], [0.498, 8.538, 10.084], [2.049, 9.017, 6.189], [7.083, 1.757, 9.844], [10.226, 0.905, 8.371], [7.016, 6.432, 9.84], [4.352, 7.884, 7.641], [3.193, 3.701, 6.297], [1.553, 6.306, 9.055], [6.744, 6.246, 11.43], [0.735, 9.336, 5.332], [3.061, 8.346, 9.805], [3.022, 3.856, 11.809], [9.304, 1.963, 7.537], [8.25, 0.859, 10.544], [8.743, 6.346, 7.722], [9.842, 10.011, 7.644], [10.3, 1.111, 14.199], [4.4, 3.028, 5.384], [7.912, 9.783, 10.521], [3.531, 5.275, 6.778], [5.064, 3.506, 9.924], [2.972, 5.864, 13.873], [7.236, 1.981, 5.633], [2.794, 10.474, 6.297], [9.833, 9.723, 6.044], [7.792, 6.409, 5.194], [10.282, 1.051, 12.607], [8.651, 1.366, 12.113], [3.943, 6.858, 6.405], [9.704, 1.05, 9.874], [7.516, 4.09, 8.817], [9.766, 7.314, 12.015], [2.828, 7.73, 5.591], [3.059, 2.506, 7.42], [2.815, 0.906, 7.649], [6.163, 10.425, 12.217], [0.422, 10.265, 16.502], [4.544, 3.72, 15.057], [2.992, 0.457, 19.726], [6.06, 5.657, 20.007], [0.978, 5.669, 23.366], [4.443, 3.242, 18.274], [6.525, 1.608, 13.328], [1.072, 1.59, 19.642], [2.73, 8.333, 22.262], [7.977, 5.67, 23.366], [0.34, 4.765, 12.244], [0.615, 5.311, 18.456], [7.979, 6.922, 21.783], [6.297, 2.829, 20.15], [9.728, 8.333, 22.264], [7.52, 2.604, 17.888], [7.976, 4.198, 21.979], [6.225, 3.082, 22.268], [0.977, 9.448, 21.979], [9.726, 4.522, 23.794], [7.979, 0.417, 23.372], [7.976, 1.671, 21.791], [3.25, 0.11, 16.913], [0.978, 0.416, 23.373], [6.232, 9.77, 23.794], [2.728, 4.52, 23.796], [2.602, 4.147, 18.219], [2.613, 2.963, 20.127], [7.98, 9.45, 21.975], [9.669, 4.864, 15.871], [7.87, 6.795, 19.621], [6.945, 4.692, 16.594], [6.223, 1.714, 23.745], [6.262, 8.254, 20.167], [2.726, 6.962, 23.734], [1.142, 6.826, 19.684], [6.228, 6.965, 23.736], [4.476, 5.669, 23.364], [6.376, 4.302, 18.487], [4.474, 4.196, 21.976], [9.726, 9.768, 23.797], [9.729, 1.712, 23.745], [2.672, 9.468, 18.437], [4.443, 8.461, 18.301], [4.335, 9.986, 15.44], [2.725, 1.71, 23.747], [9.968, 9.196, 17.88], [6.225, 4.524, 23.79], [4.493, 1.785, 19.689], [6.142, 6.383, 14.882], [2.884, 5.645, 19.587], [2.726, 3.079, 22.271], [0.977, 6.921, 21.781], [4.478, 6.922, 21.781], [2.73, 9.767, 23.792], [5.896, 0.469, 19.101], [9.73, 6.963, 23.738], [9.749, 7.798, 19.945], [2.718, 8.132, 20.178], [0.977, 1.669, 21.789], [2.133, 5.07, 16.474], [1.495, 2.399, 17.804], [9.726, 3.081, 22.27], [4.537, 6.902, 19.635], [4.475, 1.67, 21.789], [6.23, 8.333, 22.262], [8.229, 5.052, 18.964], [4.48, 0.417, 23.372], [4.482, 9.449, 21.978], [8.283, 10.146, 18.546], [7.861, 1.51, 19.438], [0.978, 4.196, 21.979], [0.696, 10.207, 19.131], [7.405, 3.133, 14.53], [1.333, 7.932, 17.996], [8.339, 3.504, 16.206], [4.847, 5.886, 17.72], [2.929, 9.513, 14.118], [2.886, 4.316, 14.888], [1.687, 7.901, 12.406], [6.115, 4.5, 14.929], [5.989, 9.129, 16.401], [9.701, 2.264, 19.977], [10.755, 6.072, 16.638], [0.941, 7.258, 15.218], [2.418, 7.624, 14.167], [1.823, 2.79, 14.964], [3.922, 7.786, 15.634], [9.496, 7.368, 17.177], [5.52, 0.907, 14.774], [0.675, 1.596, 15.869], [9.639, 2.271, 16.488], [5.577, 7.178, 16.448], [8.062, 5.442, 12.032], [6.358, 9.295, 18.405], [6.978, 7.49, 17.909]]}, "run_times": ["melt and quench of 2 cells with the learned potential PET-MAD, 64 runs (168 atoms): 1,980 to 5,431 s each on 4 vCPUs (AMD EPYC, Intel Xeon).", "r²SCAN relaxation, 128 runs (168 atoms): 87 to 1,129 s each on 16 vCPUs (AMD EPYC, Intel Xeon).", "HSE06 single point, 4 runs (168 atoms): 411 to 964 s each on 16 vCPUs (AMD EPYC, Intel Xeon)."]}